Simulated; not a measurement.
{"property": "hyperfine couplings of a paramagnetic defect, as ESR and ENDOR would see them", "host": "α-quartz SiO₂", "formula": "SiO2", "defect": "As on a site of Si next to N on a site of O", "symbol": "As_Si–N_O", "charge": -1, "spin_S": "1/2", "method": "Every coupling is calculated by DFT, and not measured, in the plane-wave PAW program VASP 6.6.1 (a patched build), with the tensors as in Szász, Hornos, Marsman and Gali (Phys. Rev. B 88, 075202). Each is under its method's name: the screened hybrid HSE06; DD-PBE0, an unscreened hybrid with a share of 1/ε∞ = 0.417 of exact exchange (with ε∞ from r²SCAN in our DFT code); the meta-GGA r²SCAN; or the GGA PBEsol. With less exact exchange a trapped carrier tends to spread further. The cell has 144 sites, on r²SCAN's lattice from our DFT code, with the Γ point alone, a cutoff of 400 eV and the PAW files As_GW, N, O and Si_GW. The starting structure and the spin came from an earlier search over sites, shapes and spins, in r²SCAN and HSE06 in our DFT code. HSE06 relaxed it at that spin, aiming at forces under 0.05 eV/Å. Each method was then made self-consistent at that one structure and spin, from HSE06's orbitals. The contact term includes VASP's perturbative term for the core's polarisation at N and O, which VASP finds with a GGA's potential in every method. It leaves out the frozen core's polarisation at As and Si. The calculation is scalar-relativistic, with no spin–orbit coupling, and so has no g shift and no orbital term. It has no vibrations either. Nuclear spins, moments and abundances are from EasySpin's table, after Stone (IAEA INDC(NDS)-0658 and 0650).", "lab_check": "For nuclei other than transition-metal guests' own, the method passed its check against 73 measured couplings of 45 centres: HSE06's median error in a coupling's size was 7%, with 65 within 30%. DD-PBE0's was 7%, r²SCAN's 10% and PBEsol's 19%. HSE06's median error in 16 measured quadrupole couplings' sizes was 8%, and 58 of 71 centres had the point group of their source's model. Signs weren't checked, and many of the measured values were read from abstracts or from others' tables. Another 8 measured centres have no finished calculation.", "known_error": "In tests in HSE06 on a few centres, the largest coupling of the atom with the most spin changed by up to 7% in a cell twice as large (5 centres, in SiC, AlN, Si₃N₄ and HfO₂), by up to 3% with a higher cutoff and finer grids (9 centres), and by under 1% when relaxed further (10). In the first two of those tests, weaker couplings changed by up to 11% and 6%. All of those were at the Γ point. For five more centres in smaller cells of InGaZnO₄, In₂O₃ and ZnO, three of them at a mean-value point, the higher cutoff and finer grids changed none by over 4%. In narrower gaps the spin reaches further, and the errors are larger: for Se⁺ in Si, in PBEsol, 512 sites on a mesh changed the nearest Si's coupling by about 20%, and a weaker one by over a factor of two. Each PAW file was tested on a few small radicals or free ions, against all-electron X2C in PySCF in the same functional, with the coupling's operator by our own code. Each isotope below has VASP's error in a for the worst test with s-like spin, and for the worst with pure p or d spin, whose a comes from polarisation alone, where there was such a test. Those errors are percentages of the all-electron HSE06 value, and a positive one lies on the side away from zero. With p or d spin, much of r²SCAN's and PBEsol's difference from HSE06 in a is this error in the core's treatment, so b and the atoms' spins compare the functionals more fairly. The field gradients weren't tested in that way. Quadrupole couplings of B, Zn, Ga, Ge and In may be somewhat off. Searching 61 defects again, with three times the random moves, found a lower state at 7 of their 183 stable charges (4%).", "definitions": "Couplings are for H = S·A·I, with the state's whole spin S, and include the sign of the isotope's magnetic moment. The isotropic part a is the contact term. The axial part b is half of the dipolar principal value of largest size, so an axial tensor has a + 2b along its axis and a − b across it. At g = 2, 28.0 MHz splits a line by 1 mT. Vzz is the electric field gradient's principal value of largest size, and η is |Vxx − Vyy|/|Vzz|. In the methods other than HSE06, b and Vzz are from the principal values whose axes lie nearest to HSE06's. An atom's spin is the net spin, in electrons, of all the space that is nearer to it than to any other atom, so a vacancy's is shared among its neighbours. The parts by angular momentum are those within its PAW sphere, which misses much of a diffuse orbital and can take in some of a neighbour's. Places are in Å from the defect's middle. They and the axes are in the Cartesian frame of the primitive cell below. A small v is a vacancy.", "notes": ["In the search this charge was never the lowest, at any Fermi level in the gap, so it would be seen only out of equilibrium, as after light or irradiation."], "structure_in_HSE06": {"in_words": "One As lies on a 4-fold site of Si, with 1 N at 1.70 Å and 3 O at 1.80 to 1.95 Å. One N lies on a 2-fold site of O, with 1 Si at 1.64 Å and 1 As at 1.70 Å. Those two atoms are 1.70 Å apart.", "atoms_as_element_x_y_z_spin": ["As -0.83 -0.05 -0.19 0.38", "N 0.83 0.05 0.19 0.10", "Si 1.65 -0.50 1.50 0.01", "O -0.94 -1.38 -1.41 0.03", "O -0.95 1.32 -1.44 0.20", "O -1.78 -1.08 1.16 0.23"]}, "spin_on_all_atoms_by_element": {"HSE06": {"As": 0.38, "N": 0.1, "O": 0.51, "Si": 0.02}, "DD-PBE0": {"As": 0.39, "N": 0.09, "O": 0.51, "Si": 0.01}, "r²SCAN": {"As": 0.37, "N": 0.1, "O": 0.51, "Si": 0.02}, "PBEsol": {"As": 0.35, "N": 0.11, "O": 0.51, "Si": 0.03}}, "isotopes": {"⁷⁵As": {"I": "3/2", "γ/2π_MHz/T": 7.315, "Q_barn": 0.314, "natural_abundance_percent": 100.0, "tests_on_radicals": {"with s-like spin": {"all_electron_a_in_HSE06_MHz": 1127, "VASP's_error_percent": {"HSE06": 2, "r²SCAN": -3, "PBEsol": 3}}, "with pure p spin": {"all_electron_a_in_HSE06_MHz": -25.0, "VASP's_error_percent": {"HSE06": 43, "r²SCAN": 218, "PBEsol": -30}}, "VASP's_error_in_b_in_HSE06_percent": 1}}, "¹⁴N": {"I": "1", "γ/2π_MHz/T": 3.078, "Q_barn": 0.02044, "natural_abundance_percent": 99.632, "tests_on_radicals": {"with s-like spin": {"all_electron_a_in_HSE06_MHz": 127, "VASP's_error_percent": {"HSE06": 2, "r²SCAN": 13, "PBEsol": 5}}, "with pure p spin": {"all_electron_a_in_HSE06_MHz": 26.2, "VASP's_error_percent": {"HSE06": 6, "r²SCAN": 67, "PBEsol": 22}}, "VASP's_error_in_b_in_HSE06_percent": 3}}, "¹⁷O": {"I": "5/2", "γ/2π_MHz/T": -5.774, "Q_barn": -0.0256, "natural_abundance_percent": 0.038, "tests_on_radicals": {"with s-like spin": {"all_electron_a_in_HSE06_MHz": -275, "VASP's_error_percent": {"HSE06": 3, "r²SCAN": 15, "PBEsol": 6}}, "with pure p spin": {"all_electron_a_in_HSE06_MHz": -58.8, "VASP's_error_percent": {"HSE06": 5, "r²SCAN": 69, "PBEsol": 19}}, "VASP's_error_in_b_in_HSE06_percent": 2}}, "²⁹Si": {"I": "1/2", "γ/2π_MHz/T": -8.465, "natural_abundance_percent": 4.6832, "tests_on_radicals": {"with s-like spin": {"all_electron_a_in_HSE06_MHz": -416, "VASP's_error_percent": {"HSE06": 1, "r²SCAN": -5, "PBEsol": 2}}, "with pure p spin": {"all_electron_a_in_HSE06_MHz": -145, "VASP's_error_percent": {"HSE06": 3, "r²SCAN": -15, "PBEsol": 8}}, "VASP's_error_in_b_in_HSE06_percent": -1}}}, "about_the_shells": "No symmetry was imposed on the runs. The approximate point group has those of the crystal's operations that keep the nearby atoms within 0.07 Å (0.2 Å in a flexible network, if its bonds match), and the main spins and their couplings within 15%, in HSE06 or on a mesh if one was run. Spins and tensors are averaged over it, since the supercell and its k-point often have less symmetry than the defect. Where they split like nuclei by more than that, the group found is too low. A shell is the nuclei of one element that lie about as far from the defect's middle and whose principal values match within about 5% of the largest, by symmetry or by chance. Its values are their mean, and its place, neighbours and axis are those of one of them. Only the defect's own atoms, those with the most spin and the most strongly coupled are given, and none that lies nearly as close to the defect's image in the next cell. The values are for one frozen structure, whose spin can be gathered on fewer atoms than ESR finds. A real centre that hops or tunnels between like distortions shows their average, and one on another of the host's sites may differ.", "approximate_point_group": "C1", "shells": [{"nucleus": "⁷⁵As", "count": 1, "role": "the defect's own and the one with the most spin in HSE06", "place_Å": "-0.83 -0.05 -0.19", "neighbours": "1 N at 1.70 Å and 3 O at 1.80 to 1.95 Å", "spin_on_each_atom": {"HSE06": 0.379, "DD-PBE0": 0.391, "r²SCAN": 0.369, "PBEsol": 0.35}, "spin_in_its_sphere_in_HSE06": {"s": 0.15, "p": 0.11, "d": 0.008}, "isotropic_a_MHz": {"HSE06": 3665, "DD-PBE0": 3782, "r²SCAN": 3560, "PBEsol": 3437}, "axial_b_MHz": {"HSE06": 103, "DD-PBE0": 114, "r²SCAN": 97.6, "PBEsol": 82.3}, "principal_values_in_HSE06_MHz": [3870, 3579, 3545], "axis_of_b_in_HSE06": "0.89 -0.40 -0.22", "quadrupole_coupling_eQVzz/h_MHz": {"HSE06": -208, "DD-PBE0": -223, "r²SCAN": -200, "PBEsol": -184}, "η_in_HSE06": 0.25}, {"nucleus": "¹⁴N", "count": 1, "role": "the defect's own", "place_Å": "0.83 0.05 0.19", "from_the_nearest_atom_with_the_most_spin_Å": 1.7, "neighbours": "1 Si at 1.64 Å and 1 As at 1.70 Å", "spin_on_each_atom": {"HSE06": 0.099, "DD-PBE0": 0.093, "r²SCAN": 0.101, "PBEsol": 0.11}, "spin_in_its_sphere_in_HSE06": {"s": 0.004, "p": 0.071}, "isotropic_a_MHz": {"HSE06": 8.59, "DD-PBE0": 8.65, "r²SCAN": 11.4, "PBEsol": 9.89}, "core's_part_of_a_in_HSE06_MHz": -5.44, "axial_b_MHz": {"HSE06": 6.14, "DD-PBE0": 5.94, "r²SCAN": 6.32, "PBEsol": 6.19}, "principal_values_in_HSE06_MHz": [20.9, 2.64, 2.25], "axis_of_b_in_HSE06": "0.91 -0.30 -0.29", "quadrupole_coupling_eQVzz/h_MHz": {"HSE06": 3.04, "DD-PBE0": 3.14, "r²SCAN": 2.95, "PBEsol": 2.79}, "η_in_HSE06": 0.31}, {"nucleus": "¹⁷O", "count": 1, "place_Å": "-1.78 -1.08 1.16", "from_the_nearest_atom_with_the_most_spin_Å": 1.95, "neighbours": "1 Si at 1.60 Å and 1 As at 1.95 Å", "spin_on_each_atom": {"HSE06": 0.23, "DD-PBE0": 0.236, "r²SCAN": 0.23, "PBEsol": 0.221}, "spin_in_its_sphere_in_HSE06": {"s": 0.013, "p": 0.192}, "isotropic_a_MHz": {"HSE06": -109, "DD-PBE0": -119, "r²SCAN": -118, "PBEsol": -95.7}, "core's_part_of_a_in_HSE06_MHz": 32.0, "axial_b_MHz": {"HSE06": -39.5, "DD-PBE0": -41.0, "r²SCAN": -39.5, "PBEsol": -36.0}, "principal_values_in_HSE06_MHz": [-188, -69.3, -69.0], "axis_of_b_in_HSE06": "0.17 0.75 -0.63", "quadrupole_coupling_eQVzz/h_MHz": {"HSE06": -4.74, "DD-PBE0": -4.91, "r²SCAN": -4.56, "PBEsol": -4.38}, "η_in_HSE06": 0.97}, {"nucleus": "¹⁷O", "count": 1, "place_Å": "-0.95 1.32 -1.44", "from_the_nearest_atom_with_the_most_spin_Å": 1.86, "neighbours": "1 Si at 1.60 Å and 1 As at 1.86 Å", "spin_on_each_atom": {"HSE06": 0.199, "DD-PBE0": 0.201, "r²SCAN": 0.202, "PBEsol": 0.195}, "spin_in_its_sphere_in_HSE06": {"s": 0.013, "p": 0.164}, "isotropic_a_MHz": {"HSE06": -110, "DD-PBE0": -119, "r²SCAN": -120, "PBEsol": -99.8}, "core's_part_of_a_in_HSE06_MHz": 27.1, "axial_b_MHz": {"HSE06": -33.9, "DD-PBE0": -34.8, "r²SCAN": -34.5, "PBEsol": -31.7}, "principal_values_in_HSE06_MHz": [-178, -76.6, -76.1], "axis_of_b_in_HSE06": "-0.36 -0.54 0.76", "quadrupole_coupling_eQVzz/h_MHz": {"HSE06": -5.33, "DD-PBE0": -5.48, "r²SCAN": -5.12, "PBEsol": -5.0}, "η_in_HSE06": 0.62}, {"nucleus": "¹⁷O", "count": 1, "place_Å": "-0.94 -1.38 -1.41", "from_the_nearest_atom_with_the_most_spin_Å": 1.8, "neighbours": "1 Si at 1.61 Å and 1 As at 1.80 Å", "spin_on_each_atom": {"HSE06": 0.029, "DD-PBE0": 0.026, "r²SCAN": 0.029, "PBEsol": 0.034}, "spin_in_its_sphere_in_HSE06": {"s": 0.006, "p": 0.018}, "isotropic_a_MHz": {"HSE06": -55.8, "DD-PBE0": -51.8, "r²SCAN": -59.8, "PBEsol": -63.9}, "core's_part_of_a_in_HSE06_MHz": 2.07, "axial_b_MHz": {"HSE06": -4.34, "DD-PBE0": -4.14, "r²SCAN": -4.4, "PBEsol": -4.67}, "principal_values_in_HSE06_MHz": [-64.5, -51.7, -51.3], "axis_of_b_in_HSE06": "-0.22 0.74 0.63", "quadrupole_coupling_eQVzz/h_MHz": {"HSE06": -7.2, "DD-PBE0": -7.35, "r²SCAN": -7.0, "PBEsol": -6.83}, "η_in_HSE06": 0.35}, {"nucleus": "²⁹Si", "count": 1, "place_Å": "0.10 -2.46 -1.98", "from_the_nearest_atom_with_the_most_spin_Å": 3.14, "neighbours": "4 O at 1.61 to 1.62 Å", "spin_on_each_atom": {"HSE06": 0.005, "DD-PBE0": 0.005, "r²SCAN": 0.006, "PBEsol": 0.007}, "spin_in_its_sphere_in_HSE06": {"s": 0.003, "p": 0.003, "d": 0.001}, "isotropic_a_MHz": {"HSE06": -24.2, "DD-PBE0": -21.4, "r²SCAN": -25.9, "PBEsol": -29.9}, "axial_b_MHz": {"HSE06": -1.35, "DD-PBE0": -1.3, "r²SCAN": -1.36, "PBEsol": -1.42}, "principal_values_in_HSE06_MHz": [-26.9, -22.9, -22.8], "axis_of_b_in_HSE06": "0.71 -0.64 -0.28"}, {"nucleus": "²⁹Si", "count": 1, "place_Å": "-3.24 -0.63 1.64", "from_the_nearest_atom_with_the_most_spin_Å": 3.08, "neighbours": "4 O at 1.60 to 1.63 Å", "spin_on_each_atom": {"HSE06": 0.002, "DD-PBE0": 0.0, "r²SCAN": 0.001, "PBEsol": 0.004}, "spin_in_its_sphere_in_HSE06": {"s": -0.001, "p": -0.001, "d": 0.002}, "isotropic_a_MHz": {"HSE06": 11.4, "DD-PBE0": 13.6, "r²SCAN": 11.6, "PBEsol": 8.46}, "axial_b_MHz": {"HSE06": -0.85, "DD-PBE0": -0.82, "r²SCAN": -0.86, "PBEsol": -0.9}, "principal_values_in_HSE06_MHz": [12.7, 11.7, 9.68], "axis_of_b_in_HSE06": "-0.63 0.71 -0.31"}, {"nucleus": "¹⁷O", "count": 1, "place_Å": "-3.93 -1.93 2.30", "from_the_nearest_atom_with_the_most_spin_Å": 4.4, "neighbours": "2 Si at 1.60 to 1.61 Å", "spin_on_each_atom": {"HSE06": 0.006, "DD-PBE0": 0.006, "r²SCAN": 0.007, "PBEsol": 0.008}, "spin_in_its_sphere_in_HSE06": {"s": 0.001, "p": 0.004}, "isotropic_a_MHz": {"HSE06": -8.7, "DD-PBE0": -7.79, "r²SCAN": -10.1, "PBEsol": -11.0}, "core's_part_of_a_in_HSE06_MHz": 0.5, "axial_b_MHz": {"HSE06": -0.95, "DD-PBE0": -0.9, "r²SCAN": -1.05, "PBEsol": -1.04}, "principal_values_in_HSE06_MHz": [-10.6, -7.83, -7.67], "axis_of_b_in_HSE06": "0.96 0.13 -0.25", "quadrupole_coupling_eQVzz/h_MHz": {"HSE06": -5.35, "DD-PBE0": -5.44, "r²SCAN": -5.1, "PBEsol": -5.08}, "η_in_HSE06": 0.18}], "agreement_between_methods": {"about": "Each is against HSE06. The overlap is 1 − Σ|s − s′|/Σ(|s| + |s′|) over all atoms, and is 1 where their spins are the same. The counts and the mean are over the shells above that have a principal value of 5 MHz or more in HSE06, and the mean is of the changes' sizes, in the principal value whose axis lies nearest to that of HSE06's largest.", "DD-PBE0": {"overlap_of_the_atoms'_spins": 0.98, "shells_with_the_same_sign_of_a": "8 of 8", "same_strongest_shell": true, "mean_change_in_the_largest_principal_value_percent": 8}, "r²SCAN": {"overlap_of_the_atoms'_spins": 0.99, "shells_with_the_same_sign_of_a": "8 of 8", "same_strongest_shell": true, "mean_change_in_the_largest_principal_value_percent": 7}, "PBEsol": {"overlap_of_the_atoms'_spins": 0.96, "shells_with_the_same_sign_of_a": "8 of 8", "same_strongest_shell": true, "mean_change_in_the_largest_principal_value_percent": 14}}, "host_crystal": {"space_group": "P3_221", "primitive_cell_Å": ["4.9192 0.0000 0.0000", "-2.4596 4.2602 0.0000", "0.0000 0.0000 5.4160"], "supercell_matrix": [[-2, 1, 0], [-2, -3, 0], [2, 1, 2]], "nearest_image_Å": 13}, "run_times": ["a rough start in PBEsol or PBEsol+U, an HSE06 relaxation, and the couplings in HSE06 and then in the three other methods, in VASP (144 atoms): 4,742 s on 16 vCPUs (AMD EPYC)."]}